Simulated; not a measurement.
{"formula": "Ba3Cr2O8", "space_group": "R-3m", "property": "a calculation that gave no result", "of": "the electronic and static permittivities, Born charges and optical vibrations at Γ", "method": {"name": "the dielectric response, starting from the crystal as relaxed in PBE0", "program": "our DFT code", "in_general": "Perturbation theory gives the electronic permittivity and Born charges, without dispersion corrections. Where it can't take the ground state's functional, the crystal is relaxed in another. Harmonic vibrations give the ions' part. Against measurements, r²SCAN's electronic permittivity was typically 5% off (HSE06's 2%), at worst 31% high or 66% low, and the top frequency 3%. Across 120 crystals, r²SCAN's static permittivity was typically 4% off below 20, and 21% above. Our DFT code gives the electrons' response and force constants. A repeat uses VASP. Our own scripts take slopes where VASP gives only forces or Berry phases, impose symmetry and sum rules, find the modes, and apply Gonze and Lee's formulas."}, "notes": ["Its times may leave out other runs that it had begun."], "structure": {"cell": {"a": 5.759, "c": 21.302}, "sites": [["Ba", "3a", 0, 0, 0], ["Ba", "6c", 0, 0, 0.2062], ["Cr", "6c", 0, 0, 0.4069], ["O", "6c", 0, 0, 0.3287], ["O", "18h", 0.1595, 0.8405, 0.5662]], "relaxed_in": "PBE0", "starting_structure": "a measured one from the Crystallography Open Database"}, "notes_on_the_results": {"notes": ["It was stopped before it finished."]}, "run_times": {"this_calculation": ["Our DFT code, PBE0 DFPT Γ-point phonons with their ground state, unfinished (26 atoms, 9 k-points, spin-polarised): 5.9 h on 16 vCPUs (Intel Xeon)."]}}